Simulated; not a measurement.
{"formula": "Zr3Zn3C", "space_group": "Fd-3m", "property": "thermal expansion", "method": {"name": "the quasi-harmonic approximation to first order (Grüneisen's relation), by finite displacements in r²SCAN", "program": "The DFT code for the forces and stresses, with our own scripts for the phonons and their sums", "known_error": "In our test of r²SCAN on 24 metals, mostly elements, the mean coefficient near 300 K was typically 10% from the measured one, and nine in ten were within 27%."}, "notes": ["The phonons are frozen waves at one special wavevector, in a supercell of 56 atoms, with the crystal pulled and pushed by up to 0.8%.", "The modes and the stiffness are kept as at 0 K, so above 300 K a real crystal's coefficient usually rises further than these do.", "The full quasi-harmonic approximation, which lets the crystal soften as it swells and here, as a simplification, takes each frequency as a straight line in the strain, is no surer than the first order.", "In our test, a finer set of wavevectors typically moved the Grüneisen parameter of a group of modes by under 0.1, but by up to 0.4, and its mean frequency by up to 6%.", "The listed modes are at the volume of 0 K, and their Grüneisen parameters are for pressure from all sides. A single mode's is less sure than a group's, above all at a low frequency.", "Left out are defects, melting and other changes of phase, and any anharmonicity beyond the modes' shift with strain.", "A mean coefficient is over the directions, and at one temperature unless a range is named. The bulk moduli are Reuss's bound. Those at 0 and 300 K are the static lattice's at those temperatures' volumes, so they have only the softening that comes from swelling. The modes are grouped by frequency, and their Grüneisen parameters are weighted by heat capacity. Those, the thermal pressures and any compliances are at the volume of 0 K with zero-point motion, and the mean coefficient is the thermal pressure over three times the modulus there."], "structure": {"origin_choice": 2, "cell": {"a": 12.182}, "sites": [["Zr", "48f", 0.4342, 0.125, 0.125], ["Zn", "16c", 0, 0, 0], ["Zn", "32e", 0.2047, 0.2047, 0.2047], ["C", "16d", 0.5, 0.5, 0.5]], "relaxed_in": "r²SCAN", "starting_structure": "a calculated one from the Materials Project"}, "values": {"mean_linear_expansion_at_300_K_1e-6_per_K": 9.9, "mean_linear_expansion_by_temperature_1e-6_per_K": {"100 K": 6.4, "200 K": 9.0, "300 K": 9.9, "400 K": 10.4, "500 K": 10.6, "700 K": 10.9, "1000 K": 11.2, "1300 K": 11.4}, "mean_linear_expansion_from_300_to_1000_K_1e-6_per_K": 10.8, "fully_quasi_harmonic_expansion_at_300_K_1e-6_per_K": 10.4, "electrons_part_of_expansion_1e-6_per_K": 0.2, "mean_gruneisen_parameter_at_300_K": 1.65, "mean_frequency_by_third_of_the_modes_cm-1": {"lowest": 117, "middle": 163, "highest": 339}, "gruneisen_parameter_by_third_of_the_modes": {"lowest": 1.7, "middle": 1.6, "highest": 1.6}, "part_of_mean_expansion_by_third_of_the_modes_1e-6_per_K": {"lowest": 3.6, "middle": 3.3, "highest": 2.8}, "thermal_pressure_at_300_K_MPa_per_K": 3.9, "zero_point_swelling_percent_of_volume": 0.45, "volume_at_300_K_Å3_per_atom": 16.31, "density_at_300_K_g_per_cm3": 7.01, "static_bulk_modulus_GPa": 132, "bulk_modulus_at_0_K_GPa": 130, "bulk_modulus_at_300_K_GPa": 127, "heat_capacity_at_constant_pressure_at_300_K_J_per_K_mol_atoms": 23.3, "specific_heat_at_300_K_J_per_g_K": 0.339, "electrons_part_of_heat_capacity_J_per_K_mol_atoms": 0.4, "calculated_wavevectors": [{"at": "X", "modes_as_cm-1_and_gruneisen_parameter": [[80, 1.2], [80, 1.2], [81, 1.7], [81, 1.7], [98, 1.1], [98, 1.1], [106, 1.5], [106, 1.5], [109, 1.7], [109, 1.7], [113, 1.6], [113, 1.6], [114, 1.7], [114, 1.7], [118, 2.2], [118, 2.2], [129, 2.2], [129, 2.2], [135, 1.9], [135, 1.9], [135, 1.8], [135, 1.8], [136, 2.0], [136, 2.0], [141, 1.6], [141, 1.6], [146, 1.8], [146, 1.8], [146, 1.4], [146, 1.4], [147, 1.6], [147, 1.6], [149, 1.9], [149, 1.9], [153, 1.8], [153, 1.8], [156, 1.0], [156, 1.0], [157, 1.8], [157, 1.8], [157, 1.3], [157, 1.3], [164, 1.4], [164, 1.4], [165, 1.9], [165, 1.9], [167, 2.0], [167, 2.0], [177, 1.62], [177, 1.62], [178, 1.48], [178, 1.48], [183, 1.76], [183, 1.76], [186, 1.54], [186, 1.54], [188, 2.14], [188, 2.14], [189, 1.9], [189, 1.9], [195, 1.93], [195, 1.93], [203, 1.53], [203, 1.53], [205, 1.44], [205, 1.44], [210, 2.01], [210, 2.01], [210, 2.21], [210, 2.21], [249, 1.36], [249, 1.36], [477, 1.29], [477, 1.29], [504, 1.39], [504, 1.39], [507, 0.85], [507, 0.85], [527, 1.45], [527, 1.45], [529, 1.46], [529, 1.46], [557, 1.34], [557, 1.34]]}]}, "ground_state": {"method": "r²SCAN", "program": "dft", "energy_above_hull_meV_per_atom": 0, "magnetic_order": "none"}, "notes_on_the_results": {"notes": ["The wavevectors were chosen by the learned potentials PET-OMAD and PET-MAD, which give 8.4 and 9.3 × 10⁻⁶/K for the mean coefficient at 300 K, on structures that the potentials relaxed and DFT didn't. In our tests on smaller cells such a set typically missed a denser one's mean coefficient by 1%, and one time in ten by 4%.", "No mode at these wavevectors has a negative Grüneisen parameter.", "In DFT the crystal has no imaginary mode at the wavevectors that were calculated for these numbers, near the volume that zero-point motion gives it. The electrons are smeared by 0.25 eV, which can hide an instability that comes from states near the Fermi level. The crystal is stable throughout the zone in the learned potentials PET-OMAD, PET-MAD and PET-OMat, on structures that the potentials relaxed and DFT didn't.", "A separate calculation of its harmonic spectrum, by frozen waves, found no imaginary mode at its own wavevectors."]}, "run_times": {"this_property": ["The learned potential PET-OMAD, relaxation, and quasi-harmonic phonons in supercells (28-atom unit cell): 3.9 min on 4 vCPUs (AMD EPYC).", "The learned potential PET-MAD, relaxation, and quasi-harmonic phonons in supercells (28-atom unit cell): 5.1 min on 4 vCPUs (AMD EPYC).", "The learned potential PET-OMat, relaxation, and quasi-harmonic phonons in supercells (28-atom unit cell): 3.8 min on 4 vCPUs (AMD EPYC).", "r²SCAN single point, 10 runs (28 atoms, 5×5×5 k-mesh): 20 to 32 s each on 4 vCPUs, summing to 4.4 min.", "r²SCAN single point, 14 runs (56 atoms, 36 k-points): 38 s to 2.8 min each on 16 vCPUs, summing to 22 min.", "Together these used 7.0 vCPU-hours."]}}